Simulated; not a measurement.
{"formula": "Mg3Pd5", "space_group": "Pbam", "property": "optical response and colour of a metal", "method": {"name": "r²SCAN", "program": "dft", "known_error": "In our tests on 21 metals, its reflectance near 633 nm missed the measured one by 4 percentage points in the median, but by 19 to 28 in copper, TiN and AuAl₂, and in an earlier test by 38 in VN."}, "notes": ["The spectrum is that of independent particles, without local fields or spin–orbit coupling. The free electrons' damping isn't calculated, but taken as 0.1 eV. The transitions between bands are smeared by 0.1 eV, and their lifetimes, which would smooth peaks and dips, are left out.", "A reflectance is a flat surface's at normal incidence, and the colour is that of its mirror reflection in daylight. They and ε are means over polarisations. The film is free-standing and has that mean ε, and the sunlight is AM1.5G. The sphere is far smaller than the wavelength, and a value for a range is a mean over photon energy.", "The lowest plasmon is taken as the first energy at which ε₁ rises through zero with an ε₂ under 2, or under 5 if that zero is sharp."], "values": {"unscreened_plasma_energy_of_free_electrons_eV": 4.54, "least_unscreened_plasma_energy_over_polarisations_eV": 4.08, "polarisation_of_plasmon_and_onset": "along c", "lowest_plasmon_eV": null, "interband_onset_eV": null, "reflectance_percent": {"450 nm": 57, "550 nm": 60, "633 nm": 62, "650 nm": 63}, "permittivity_at_633_nm": {"ε1": -8.0, "ε2": 16}, "interband_ε2": {"0.5 eV": 71, "0.75 eV": 30, "1 eV": 32, "1.25 eV": 39, "1.5 eV": 25, "2 eV": 16, "3 eV": 9.1, "5 eV": 4.3}, "plasmonic_quality_−ε1/ε2_at_633_nm": 0.49, "colour_CIELAB": {"L*": 82, "a*": 0, "b*": 3, "C*": 3}, "sunlight_absorbed_by_an_opaque_piece_percent": 35, "daylight_through_a_10_nm_film_percent": 28, "width_of_hyperbolic_range_eV": 0.0, "absorption_of_a_small_sphere_in_water_um2_per_um3": {"400 to 700 nm": 21, "700 to 1350 nm": 4.6}, "mean_interband_ε2_from_800_to_2500_nm": 36}, "structure": {"cell": {"a": 5.453, "b": 10.662, "c": 4.226}, "sites": [["Mg", "2a", 0, 0, 0], ["Mg", "4h", 0.1679, 0.3626, 0.5], ["Pd", "2c", 0, 0.5, 0], ["Pd", "4g", 0.0995, 0.756, 0], ["Pd", "4h", 0.1802, 0.1118, 0.5]], "relaxed_in": "r²SCAN", "starting_structure": "a calculated one from the Materials Project"}, "ground_state": {"method": "r²SCAN", "program": "dft", "energy_above_hull_meV_per_atom": 0, "magnetic_order": "none"}, "notes_on_the_results": {"notes": ["The free electrons' plasma energy is 4.54 eV (4.7 along a, 4.1 along b and 4.8 along c). The plasmon is given for light polarised along c, where the crystal conducts best. That polarisation's ε₁ first rises through zero at 7.04 eV, but with an ε₂ of 2.3 that is too damped to count as a plasmon. With such a loss a zero counts only if its width is under a fifth of its energy, and this one's width is 4.98 eV. That polarisation has no plasmon up to 24 eV.", "Up to 8 eV, the mean ε₂ of the transitions between bands has a local peak of 40 at 1.2 eV. For light polarised along c, the ε₂ of the transitions between bands is already over 1 at 0.3 eV, the lowest energy that is looked at, so no onset is given.", "At 633 nm, depending on the polarisation, it reflects 62% along a, 65% along b and 58% along c, a contrast of 6 points by the unrounded values.", "The absorption of a small sphere of it in water has no strong, clear peak between 0.5 and 5 eV, but rises to 107 μm² per μm³ by 5 eV. The sphere's plasmon needs ε₁ near −3.5 and a small ε₂.", "From 7.05 eV to 7.28 eV, ε₁ is negative for one polarisation and positive for another. But to count as hyperbolic it has to be larger in size than ε₂ in both, and no such range is 0.05 eV wide. Within that stretch it comes nearest at 7.17 eV, where ε is −0.13 + 2.3i along a, −0.03 + 2.2i along b and 0.12 + 2.2i along c."]}, "run_times": {"this_property": ["r²SCAN single point with independent-particle optics (16 atoms, 240 k-points, 120-point k-mesh for the optics, 247 bands, k·p interpolation between the k-points): 4.3 min on 4 vCPUs (Intel Xeon)."]}}